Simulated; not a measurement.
{"formula": "Rb3USb3Se8", "space_group": "R-3m", "property": "orbital make-up of the electronic states", "method": {"name": "r²SCAN+rVV10, with Löwdin's projections of the states", "program": "our DFT code", "known_error": "In our tests on 61 crystals, our DFT code and VASP agreed within 0.05 eV on a centre and 1 point on a share nine times in ten, but another choice of orbitals often changes a share by 10 to 60% of itself, and typically moves a centre by 0.1 eV, or by 0.3 for an early metal's d and 0.7 for a metal's p."}, "notes": ["Our DFT code projects the states on free atoms' orbitals, made orthogonal by Löwdin's method, and our own script averages over energy, so counts and shares are approximate.", "A shell's centre is the mean energy of the middle 80% of its filled states, over all its element's atoms, and its marks are the means around their 10% and 90% points. Its count includes its share of the bonds, so a formally empty shell has one too.", "Energies are from the valence-band top, and states are counted down to −12 eV, or −17 for Rb 4p, U 6d, Sb 5s, Sb 5p and Se 4p. A shell may have gaps between its marks, so its centre is a mean and needn't be a level. Weight in a distant band can pull a mark far out, and the centre too.", "In reality the 5f states of U are much changed by spin–orbit coupling and by correlation, which are left out, so their figures are only a rough guide.", "The shares of the highest filled and the lowest empty state are means over any states that are degenerate with them. Those within 0.3 eV can differ, since a flatter band nearby can outweigh that state.", "The rest of the states lies in shells that aren't named, such as most elements' outer s, or in no orbital, as between the atoms. Most metals' empty p shells aren't projected on, so their neighbours' counts and shares take in part of that weight.", "The d shell of U is wide enough to take in part of the neighbours' states, so its weight in the filled states can be too high.", "These states are calculated without spin–orbit coupling, which would split Rb 4p, Sb 5p and Se 4p.", "The remaining notes are on the crystal's structure and ground state.", "A partly filled 5f shell has several states in r²SCAN, and a calculation can end in one that is up to 0.1 eV per atom above the lowest, with another gap and another ranking of the magnetic orders.", "The ground state's moments on uranium are the spins alone, without the orbital moments that spin–orbit coupling brings. The real moments on uranium, and their order, may be quite different, or they may vanish.", "r²SCAN puts the filled 5f levels of uranium too high and the empty ones too low, so the real gap may be much wider than r²SCAN's.", "With spin–orbit coupling a gap in r²SCAN+rVV10 is usually too narrow, so it needn't be nearer the real one than the gap without.", "r²SCAN+rVV10 can choose the wrong magnetic order, or give one to a crystal that really has none."], "caution": "The crystal's structure or ground state is in some doubt; see the notes after the results.", "values": {"filled_shells": {"Rb 4p": {"electrons_per_atom": 6.0, "centre_eV": -11.52, "lower_mark_eV": -11.8, "upper_mark_eV": -11.4}, "U 6d": {"electrons_per_atom": 2.4, "centre_eV": null, "lower_mark_eV": null, "upper_mark_eV": -1.2}, "U 5f": {"electrons_per_atom": 2.9, "centre_eV": -0.62, "lower_mark_eV": -2.0, "upper_mark_eV": -0.1}, "Sb 5s": {"electrons_per_atom": 2.0, "centre_eV": -8.29, "lower_mark_eV": -12.4, "upper_mark_eV": -0.9}, "Sb 5p": {"electrons_per_atom": 2.3, "centre_eV": null, "lower_mark_eV": null, "upper_mark_eV": -2.9}, "Se 4p": {"electrons_per_atom": 4.7, "centre_eV": -2.5, "lower_mark_eV": -4.8, "upper_mark_eV": -1.1}}, "shares_within_0.3_eV_of_the_valence_band_top_percent": {"U 5f": 83, "Se 4p": 13, "Sb 5p": 2, "Sb 5s": 1, "the rest": 1}, "shares_within_0.3_eV_of_the_conduction_band_bottom_percent": {"U 5f": 81, "Se 4p": 10, "Sb 5p": 6, "the rest": 3}, "shares_of_the_highest_filled_state_percent": {"U 5f": 64, "Se 4p": 29, "Sb 5s": 4, "Sb 5p": 1, "the rest": 1}, "shares_of_the_lowest_empty_state_percent": {"U 5f": 92, "Se 4p": 4, "Sb 5p": 2, "the rest": 1}}, "structure": {"cell": {"a": 8.349, "c": 24.1}, "sites": [["Rb", "9d", 0.5, 0, 0.5], ["U", "3a", 0, 0, 0], ["Sb", "9e", 0.5, 0, 0], ["Se", "6c", 0, 0, 0.2667], ["Se", "18h", 0.1649, 0.8351, 0.0648]], "relaxed_in": "r²SCAN+rVV10", "starting_structure": "a calculated one from the Alexandria database"}, "ground_state": {"method": "r²SCAN+rVV10", "program": "our DFT code", "energy_above_hull_meV_per_atom": 27, "magnetic_order": "antiferromagnetic"}, "notes_on_the_results": {"notes": ["Part of U 6d lies far down, among the s bands, which pull its lower mark down to −13.0 eV, and can pull its centre too, which comes out at −4.31 eV, so neither is given as a value.", "Part of Sb 5p lies far down, among the s bands, which pull its lower mark down to −10.8 eV, and can pull its centre too, which comes out at −4.42 eV, so neither is given as a value.", "The highest energy at which Rb 4p holds most of the states is −11.25 eV, and the next band begins 1.70 eV above that.", "The remaining notes are on the crystal's structure and ground state.", "In its magnetic order, a distortion shifts atoms by up to 0.02 Å, which is averaged out in the structure that is given.", "The ground state's band edges weren't searched for again with spin–orbit coupling, so its gap with that may be too wide."]}, "run_times": {"this_property": ["Our DFT code, r²SCAN+rVV10 single point with density of states, with its SCF unconverged (30 atoms, 48 k-points, 210-point k-mesh for the density of states, spin-polarised): 4.7 min on 16 vCPUs (AMD EPYC).", "Our DFT code, r²SCAN+rVV10 single point with density of states (30 atoms, 48 k-points, 210-point k-mesh for the density of states, spin-polarised): 11 min on 32 vCPUs (Intel Xeon).", "Together these used 7.2 vCPU-hours."]}}